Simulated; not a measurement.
{"formula": "In8GaBi2", "space_group": "C2/m", "property": "plasma frequency and Fermi velocity", "method": {"name": "r²SCAN", "program": "The DFT code and BoltzTraP2 26.3.1", "known_error": "In our tests on 28 metals, its plasma frequencies missed the measured ones by 13% in the median and were mostly too high, most of all in the magnets Fe and FeSn, at 1.7 and 2.6 times the measured."}, "notes": ["BoltzTraP2 interpolated the bands from 4286 irreducible k-points. The sums over the Fermi surface are at 300 K, without spin–orbit coupling. The plasma frequency is Drude's, unscreened. All electrons are taken to have one mean free path λ, which isn't calculated. Correlations that make electrons heavier are left out."], "values": {"plasma_frequency_eV": 5.1, "rms_fermi_velocity_1e5_m_per_s": 8.3, "resistivity_times_mean_free_path_1e-16_ohm_m2": 16.7, "lowest_plasma_frequency_eV": 4.52, "highest_plasma_frequency_eV": 5.61, "resistivity_times_mean_free_path_along_best_axis_1e-16_ohm_m2": 14.5, "resistivity_times_mean_free_path_along_worst_axis_1e-16_ohm_m2": 20.7}, "structure": {"cell": {"a": 13.269, "b": 6.768, "c": 6.916, "beta": 95.42}, "sites": [["In", "4i", 0.2406, 0, 1.0076], ["In", "4i", 0.3594, 0, 0.6504], ["In", "8j", 0.0757, 0.2758, 0.7498], ["Ga", "2a", 0, 0, 0], ["Bi", "4i", 0.142, 0, 0.4094]], "relaxed_in": "r²SCAN", "starting_structure": "a calculated one from the Alexandria database"}, "ground_state": {"method": "r²SCAN", "program": "dft", "energy_above_hull_meV_per_atom": 89, "magnetic_order": "none"}, "notes_on_the_results": {"notes": ["The plasma frequency is 5.61 eV along [101], 5.12 along b and 4.52 at 22° from c, with a root mean square of 5.10. On their own k-mesh, these sums have 0.41 states per eV and atom at the Fermi level.", "The resistivity times λ is 14.5 × 10⁻¹⁶ Ω m² at 2° from [101], 16.2 along b and 20.7 at 26° from c, with a harmonic mean of 16.7."]}, "run_times": {"this_property": ["r²SCAN single point with band energies, 10 runs (11 atoms, 162 k-points): from 18 s (bands at 82 k-points) to 2.7 min (bands at 2,143 k-points) on 16 vCPUs (Intel Xeon), summing to 11 min.", "BoltzTraP2, band interpolation and Boltzmann transport, 4 runs (11 atoms, 6 bands): from 3 s (82 irreducible k-points) to 9 s (1,507 irreducible k-points) on 4 vCPUs (AMD EPYC), summing to 21 s.", "BoltzTraP2, band interpolation and Boltzmann transport (11 atoms, 6 bands, 4,286 irreducible k-points): 52 s on 32 vCPUs (AMD EPYC).", "Together these used 3.4 vCPU-hours."]}}